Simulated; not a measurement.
{"about": "The threshold displacement energy is the least kinetic energy that one atom of a crystal has to be given for a defect to be left behind. It decides which ions and electrons damage the crystal in plasma etching, ion implantation and electron microscopy, and it depends strongly on the direction of the kick.", "case": "Si, bonded to 3 N and 1 O, in Si2N2O (sinoite structure), kicked in one direction (random direction 3, along [−1 0.3 −0.33], 23° from pointing at a bonded neighbour)", "series": ["Displacing Si, bonded to 3 N and 1 O, in Si2N2O (sinoite structure), as the kick's direction (indexed in axes of about 8.9, 5.5 and 4.8 Å) changes", "Displacing an atom A, bonded to 3 X and 1 Z, in crystals A2X2Z of the sinoite structure, with the kick's direction fixed (random direction 3, along [−1 0.3 −0.33], 23° from pointing at a bonded neighbour), as the crystal changes"], "method": "Born–Oppenheimer molecular dynamics in r²SCAN, in VASP (plane waves to 400 eV, the PAW files Si_GW, N_GW_new, O_GW_new, the Γ point alone, no spin, and Gaussian smearing of 0.1 eV), in a cell of 200 atoms at the lattice constants of r²SCAN. One atom of the relaxed crystal is given the kick, and our own velocity Verlet integrator moves the atoms on VASP's forces. Friction on the half of the atoms that lie farthest from the kick stands in for the rest of the crystal. A trajectory ends once every atom is back on a site of its own element, though not necessarily its first one, or once the damage has stopped changing. What is left is then relaxed, and counts as damage if an atom is still out of place and the cell lies over 0.5 eV above the perfect one. The kick is raised in strides of 20%, or more while no atom gets far, and the first stride that leaves damage is halved. Where an atom first went over 1.8 bonds and came back, at under two thirds of the threshold, the kicks 9.5% on either side are tried too.", "limits": "The nuclei are classical and start at rest, with no thermal or zero-point motion, which would blur the threshold. The electrons stay in their lowest state without spin, so excited states and doping play no part. The cell as a whole is neutral, though a vacancy and an interstitial in it can take opposite charges. Damage counts as lasting if it's still there at the end, however small the barrier to its healing, so much of it may not survive at room temperature. A stronger kick doesn't always leave more damage, and a narrow window of damage can be missed between the kicks that were tried, or below them.", "tests_of_the_method": "The cell's size, the friction and the rules for ending a trajectory were tested without DFT, on 180 thresholds in eight classical models of Si, diamond, SiC, GaN, CdTe, quartz and MgO, against longer runs in cells of about 4,000 atoms with no friction, and with the damage relaxed in both. Of the thresholds for any damage, 60% were the same and 86% within 20%, but 8% differed by over a factor of 1.5, and those for a vacancy and an interstitial did about as well. In the same models a search in steps of 9.5% found a lower window of damage in a tenth of the cases, a median 30% lower. The PAW files' errors at short range are from two free atoms' energy in r²SCAN, in VASP at 400 eV, less that with all electrons, in PySCF. Of 24 relaxed vacancy–interstitial pairs that were drawn at random (in Al2O3, AlN, GaAs, Ge, MgO, Si3N4, SiC, SiGe, SiO2), and run for 0.5 ps at about 250 K, 24 lasted. ", "lab_check": "In oxides this method missed its check against measurements. It sets r²SCAN's least threshold for a vacancy and an interstitial, over 10 to 16 directions, against one study's least threshold for each atom, as measured by irradiation with electrons: Al in Al2O3, 16.4 against 18 eV (−9%, Radiation Effects 74, 181 (1983)); O in Al2O3, 21.6 against 76 eV (−72%, Radiation Effects 74, 181 (1983)); O in MgO, 19.7 against 49 eV (−60%, J. Chem. Phys. 90, 807 (1989)). Other measurements for O in Al2O3 run from 40 to 90 eV. The median error is 60%, against a pass mark of 25%. Of the 3 pairs whose measured values differ by a factor of 1.5 or more, 3 are in the right order, against a mark of 80%, and the error in their log ratios is 81% of those ratios' size, against a mark of 50%. That is 3 of the 6 atoms that were planned, and the rest were left out for their cost and their little use in chips. Our damage may be among any element and has to last only a picosecond or less, whereas a measurement is put down to one element, and sees only defects that last far longer. The cause of the miss isn't known. These lowest pairs were each run for 0.5 ps at about 280 K and at 890 K. That of O in Al2O3 healed in one of its two runs, but the next lowest, at 23.7 eV, lasted, as did the other two.", "crystal_in_r²SCAN": {"name": "Si2N2O (sinoite structure)", "axes_in_which_directions_are_indexed_Å": {"a": [8.882, 0.0, 0.0], "b": [0.0, 5.493, 0.0], "c": [0.0, 0.0, 4.853]}, "volume_per_atom_Å³": 11.84, "masses_Da": {"Si": 28.08, "N": 14.01, "O": 16.0}, "shortest_distance_between_the_supercell's_images_Å": 14.3, "the_struck_atom's_bonds_Å": {"O": [1.63], "N": [1.72, 1.72, 1.73]}, "the_struck_atom's_Bader_charge": 3.12, "mean_Bader_charges": {"Si": 3.12, "N": -2.3, "O": -1.63}}, "direction": {"name": "random direction 3, along [−1 0.3 −0.33], 23° from pointing at a bonded neighbour", "unit_vector": [-0.968, 0.179, -0.175], "atoms_near_its_line": [{"element": "O", "ahead_Å": 1.5, "aside_Å": 0.62}, {"element": "Si", "ahead_Å": 3.04, "aside_Å": 0.78}, {"element": "N", "ahead_Å": 3.79, "aside_Å": 0.86}]}, "threshold_displacement_energy_in_r²SCAN": {"for_any_lasting_damage": {"eV": 31.1, "between_eV": [29.7, 32.6]}, "for_a_vacancy_and_an_interstitial": {"eV": 31.1, "between_eV": [29.7, 32.6]}, "about": "Each is the middle of the two kicks that it lies between. The second needs an empty site: one that is left over when as many sites as possible are each given an atom of their own, within 0.8 of their shortest bond, or 0.65 for an atom of another element that has a nearer site. In this open network, an atom with up to four neighbours also fills its first site while it keeps half of them, and has no bond to its own element. And a left-over site with up to four neighbours counts as empty only if the changes in all the atoms' coordination numbers, taken without sign and with 2 more for each bond between anions, add up to more than its own number of neighbours. Otherwise the network is taken to have only switched bonds. The second is usually sought up to three times the first, or 153 eV. The first also counts switched bonds and swapped atoms, if they cost over 0.5 eV. Either counts damage among any of the crystal's elements, and not only the struck one."}, "kicks_tried_in_r²SCAN": [{"kick_eV": 11.9, "outcome": "no damage: the crystal healed", "farthest_move_of_the_struck_atom_Å": 0.76, "most_kinetic_energy_of_another_atom_eV": 4.3, "fs": 71, "steps": 32, "drift_in_energy_as_percent_of_the_kick": 2.0}, {"kick_eV": 17.2, "outcome": "no damage: the crystal healed", "farthest_move_of_the_struck_atom_Å": 1.01, "most_kinetic_energy_of_another_atom_eV": 6.6, "fs": 115, "steps": 56, "drift_in_energy_as_percent_of_the_kick": 2.0}, {"kick_eV": 20.6, "outcome": "no damage: the crystal healed", "farthest_move_of_the_struck_atom_Å": 1.21, "most_kinetic_energy_of_another_atom_eV": 7.9, "fs": 181, "steps": 84, "drift_in_energy_as_percent_of_the_kick": 0.1}, {"kick_eV": 24.8, "outcome": "no damage: the crystal healed", "farthest_move_of_the_struck_atom_Å": 1.57, "most_kinetic_energy_of_another_atom_eV": 9.8, "fs": 248, "steps": 103, "drift_in_energy_as_percent_of_the_kick": 0.7}, {"kick_eV": 29.7, "outcome": "no damage: the crystal healed", "farthest_move_of_the_struck_atom_Å": 2.1, "most_kinetic_energy_of_another_atom_eV": 11.8, "fs": 273, "steps": 113, "drift_in_energy_as_percent_of_the_kick": 0.2}, {"kick_eV": 32.6, "outcome": "damage (empty sites: 1 O; atoms between sites or sharing one: 1 O)", "farthest_move_of_the_struck_atom_Å": 3.15, "most_kinetic_energy_of_another_atom_eV": 13.1, "stored_energy_eV": 7.42, "fs": 329, "steps": 125, "drift_in_energy_as_percent_of_the_kick": 0.4}, {"kick_eV": 35.7, "outcome": "damage (empty sites: 1 O; atoms between sites or sharing one: 1 N; atoms on another element's site: 1 O)", "farthest_move_of_the_struck_atom_Å": 3.46, "most_kinetic_energy_of_another_atom_eV": 14.3, "stored_energy_eV": 8.46, "fs": 501, "steps": 186, "drift_in_energy_as_percent_of_the_kick": -0.3}], "course_of_the_weakest_damaging_kick_in_r²SCAN": {"kick_eV": 32.6, "columns": ["fs", "the struck atom's distance from its site, Å", "its kinetic energy, eV", "the cell's potential energy, eV"], "rows": [[3.76, 0.53, 21.81, 9.39], [5.33, 0.7, 13.65, 12.38], [8.01, 0.91, 8.32, 10.19], [11.59, 1.13, 6.16, 12.49], [16.57, 1.38, 4.39, 14.69], [24.46, 1.72, 2.81, 18.2], [37.58, 2.11, 1.41, 23.53], [55.86, 2.43, 0.72, 25.08], [82.77, 2.77, 0.24, 26.45], [124.73, 3.03, 0.11, 23.71], [185.21, 2.9, 0.11, 22.61], [276.43, 2.81, 0.23, 21.05]], "highest_potential_energy": {"eV": 26.59, "as_percent_of_the_kick": 82, "fs": 75.9, "the_struck_atom's_distance_from_its_site_Å": 2.71}, "most_kinetic_energy_of_another_atom": {"element": "O", "eV": 13.07, "fs": 8.0}, "closest_approaches_Å": {"N–N": 2.09, "N–O": 1.34, "N–Si": 1.53, "O–O": 2.41, "O–Si": 1.17, "Si–Si": 2.35}, "error_of_the_PAW_files_for_two_free_atoms_that_close_as_percent_of_the_kick": {"N–O": 0.1, "N–Si": 0.1, "O–Si": -0.3}}, "what_it_leaves_in_r²SCAN": {"kick_eV": 32.6, "the_struck_atom_ends": "on its own site, 0.3 Å from its start", "empty_sites": [{"element": "O", "from_the_struck_atom's_site_Å": 1.63}], "atoms_out_of_place": 1, "those_atoms": [{"atom": "another O (number 98)", "moved_Å": 3.1, "nearest_site": "N", "from_that_site_Å": 1.41, "from_the_nearest_empty_site_or_its_periodic_image_Å": 3.1, "neighbours_Å": [["N", 1.5], ["Si", 1.83]]}], "atoms_that_took_a_like_atom's_site": 0, "stored_energy_eV": 7.42, "stored_as_percent_of_the_kick": 23}, "energies_by_method": {"about": "Single points in VASP, without spin, on the r²SCAN structures from the kick of 32.6 eV, each less the perfect cell's energy in the same method. They show how far the methods agree on the energies behind the threshold, and aren't thresholds themselves.", "potential_energy_of_its_highest_frame": {"r²SCAN": {"eV": 26.59}, "PBEsol": {"eV": 24.42, "percent_over_r²SCAN": -8.2}, "RPBE": {"eV": 24.49, "percent_over_r²SCAN": -7.9}, "HSE06": {"eV": 27.0, "percent_over_r²SCAN": 1.5}, "with_other_settings": {"r²SCAN on four k-points": {"eV": 26.59, "percent_over_r²SCAN": 0.0}}, "the_methods_agree_on_its_sign": true}, "energy_stored_in_the_relaxed_damage": {"r²SCAN": {"eV": 7.42}, "PBEsol": {"eV": 6.73, "percent_over_r²SCAN": -9.3}, "RPBE": {"eV": 6.71, "percent_over_r²SCAN": -9.6}, "HSE06": {"eV": 7.41, "percent_over_r²SCAN": -0.2}, "with_other_settings": {"r²SCAN on four k-points": {"eV": 7.43, "percent_over_r²SCAN": 0.1}}, "the_methods_agree_on_its_sign": true}, "spin": "In r²SCAN, a start from parallel moments on the atoms around the damage finds no lower state with spin."}, "projectiles_from_r²SCAN's_threshold_for_any_damage": {"about": "The least energy with which each could hand a free atom of this element 31.1 eV, in one head-on collision. These aren't a real ion's thresholds: it loses energy on its way in and pushes on several atoms at once, but in a compound can hand on more by way of another element's atom.", "ions_eV": {"H": 232.0, "He": 71.2, "B": 38.7, "F": 32.3, "Ar": 32.1, "As": 39.2, "Xe": 53.6}, "electron_keV": 306.0}, "structures": {"about": "Lengths are in Å, positions are Cartesian, and atoms are counted from 0.", "primitive_cell": {"symbols": ["Si", "Si", "Si", "Si", "N", "N", "N", "N", "O", "O"], "cell": [[4.4412, -2.7465, 0.0], [4.4412, 2.7465, 0.0], [0.0, 0.0, 4.8528]], "positions": [[1.5688, -0.8306, 0.0012], [7.3137, 0.8306, 2.4276], [7.3137, -0.8306, 0.0012], [1.5688, 0.8306, 2.4276], [1.9322, -0.6825, 1.6759], [6.9502, 0.6825, 4.1023], [6.9502, -0.6825, 1.6759], [1.9322, 0.6825, 4.1023], [4.4412, 1.5741, 4.5989], [4.4412, -1.5741, 2.1725]]}, "struck_atom_of_the_primitive_cell": 0, "supercell_in_primitive_vectors": [[2, 0, 2], [-2, -1, 1], [2, -2, -2]], "struck_atom_of_the_supercell": {"number": 0, "starts_at": [-7.313, -0.829, 4.854]}, "supercell_after_the_kick_of_32.6_eV": {"symbols": ["Si", "Si", "Si", "Si", "N", "N", "N", "N", "O", "O", "Si", "Si", "Si", "Si", "N", "N", "N", "N", "O", "O", "Si", "Si", "Si", "Si", "N", "N", "N", "N", "O", "O", "Si", "Si", "Si", "Si", "N", "N", "N", "N", "O", "O", "Si", "Si", "Si", "Si", "N", "N", "N", "N", "O", "O", "Si", "Si", "Si", "Si", "N", "N", "N", "N", "O", "O", "Si", "Si", "Si", "Si", "N", "N", "N", "N", "O", "O", "Si", "Si", "Si", "Si", "N", "N", "N", "N", "O", "O", "Si", "Si", "Si", "Si", "N", "N", "N", "N", "O", "O", "Si", "Si", "Si", "Si", "N", "N", "N", "N", "O", "O", "Si", "Si", "Si", "Si", "N", "N", "N", "N", "O", "O", "Si", "Si", "Si", "Si", "N", "N", "N", "N", "O", "O", "Si", "Si", "Si", "Si", "N", "N", "N", "N", "O", "O", "Si", "Si", "Si", "Si", "N", "N", "N", "N", "O", "O", "Si", "Si", "Si", "Si", "N", "N", "N", "N", "O", "O", "Si", "Si", "Si", "Si", "N", "N", "N", "N", "O", "O", "Si", "Si", "Si", "Si", "N", "N", "N", "N", "O", "O", "Si", "Si", "Si", "Si", "N", "N", "N", "N", "O", "O", "Si", "Si", "Si", "Si", "N", "N", "N", "N", "O", "O", "Si", "Si", "Si", "Si", "N", "N", "N", "N", "O", "O"], "cell": [[8.8825, -5.4931, 9.7056], [-13.3237, 2.7465, 4.8528], [0.0, -10.9861, -9.7056]], "positions": [[-7.59, -0.82, 4.87], [-1.58, 0.82, 7.27], [-1.59, -0.83, 4.85], [-7.32, 0.84, 7.3], [-7.05, -0.69, 6.53], [-1.91, 0.68, 8.96], [-1.97, -0.68, 6.53], [-6.91, 0.68, 8.96], [-4.4, 1.62, 9.42], [-4.49, -1.57, 7.0], [-7.31, -6.33, 0.0], [-1.56, -4.63, 2.44], [-1.45, -6.3, 0.01], [-7.3, -4.69, 2.42], [-6.93, -6.19, 1.67], [-2.0, -4.8, 4.1], [-1.86, -6.16, 1.68], [-6.94, -4.84, 4.09], [-4.51, -3.8, 4.59], [-4.41, -7.03, 2.17], [-2.87, -3.58, 0.0], [2.89, -1.91, 2.44], [3.13, -3.55, 0.01], [-2.92, -1.91, 2.44], [-2.55, -3.42, 1.68], [2.5, -2.07, 4.1], [2.59, -3.44, 1.68], [-2.51, -2.06, 4.1], [-0.01, -1.17, 4.61], [0.0, -4.2, 2.23], [-2.92, -3.55, 4.85], [2.89, -1.92, 7.28], [2.88, -3.57, 4.87], [-2.92, -1.91, 7.28], [-2.55, -3.42, 6.53], [2.53, -2.07, 8.96], [2.52, -3.43, 6.54], [-2.54, -2.05, 8.95], [-0.01, -1.22, 9.43], [-0.01, -4.32, 7.0], [-2.88, -3.57, 9.7], [2.87, -1.92, 12.14], [2.88, -3.59, 9.7], [-2.87, -1.91, 12.14], [-2.52, -3.43, 11.38], [2.5, -2.08, 13.81], [2.54, -3.44, 11.38], [-2.5, -2.08, 13.81], [0.0, -1.16, 14.32], [0.0, -4.26, 11.82], [1.6, -0.86, -0.01], [7.34, 0.82, 2.43], [7.28, -0.86, 0.0], [1.55, 0.81, 2.41], [1.93, -0.7, 1.67], [6.95, 0.68, 4.1], [6.97, -0.7, 1.68], [1.92, 0.67, 4.08], [4.44, 1.57, 4.6], [4.45, -1.5, 2.21], [-2.9, -9.08, -4.85], [2.89, -7.43, -2.55], [2.86, -9.09, -4.89], [-2.83, -7.4, -2.41], [-2.51, -8.92, -3.17], [2.51, -7.65, -0.84], [2.47, -8.95, -3.22], [-2.4, -7.55, -0.75], [0.14, -6.54, -0.27], [-0.01, -9.84, -2.7], [-2.83, -9.05, 0.0], [2.85, -7.39, 2.44], [2.89, -9.16, 0.02], [-2.83, -7.39, 2.42], [-2.49, -8.91, 1.68], [2.45, -7.58, 4.11], [2.51, -8.92, 1.67], [-2.5, -7.56, 4.1], [-0.02, -6.61, 4.61], [0.01, -9.8, 2.19], [-2.87, -9.07, 4.85], [2.88, -7.41, 7.28], [2.87, -9.07, 4.86], [-2.89, -7.4, 7.27], [-2.51, -8.92, 6.52], [2.52, -7.55, 8.96], [2.5, -8.93, 6.54], [-2.53, -7.54, 8.95], [-0.01, -6.68, 9.39], [0.0, -9.84, 7.01], [1.56, -6.31, -4.87], [7.24, -4.66, -2.4], [7.31, -6.32, -4.85], [1.64, -4.65, -2.4], [1.95, -6.16, -3.2], [6.72, -4.81, -0.76], [6.94, -6.17, -3.18], [2.12, -4.77, -0.76], [3.48, -6.86, 0.0], [4.45, -7.11, -2.72], [1.75, -6.25, 0.06], [7.26, -4.66, 2.41], [7.23, -6.3, 0.0], [1.56, -4.62, 2.46], [1.83, -6.16, 1.78], [6.94, -4.82, 4.1], [6.9, -6.18, 1.68], [1.94, -4.79, 4.13], [4.45, -3.89, 4.61], [4.43, -7.03, 2.36], [1.56, -6.32, 4.86], [7.33, -4.66, 7.29], [7.32, -6.32, 4.86], [1.56, -4.66, 7.28], [1.93, -6.18, 6.53], [6.97, -4.81, 8.97], [6.97, -6.17, 6.54], [1.92, -4.81, 8.95], [4.45, -3.95, 9.42], [4.45, -7.09, 7.01], [1.55, -6.32, 9.69], [7.29, -4.67, 12.13], [7.33, -6.33, 9.71], [1.55, -4.65, 12.12], [1.88, -6.17, 11.37], [6.94, -4.81, 13.81], [6.92, -6.18, 11.38], [1.84, -4.82, 13.81], [4.42, -3.95, 14.29], [4.38, -7.05, 11.98], [6.03, -3.58, 4.86], [11.76, -1.91, 7.28], [11.75, -3.58, 4.85], [6.03, -1.92, 7.28], [6.39, -3.43, 6.54], [11.39, -2.07, 8.95], [11.41, -3.43, 6.53], [6.37, -2.07, 8.96], [8.88, -1.19, 9.45], [8.89, -4.29, 7.04], [1.56, -11.83, -4.86], [7.35, -10.16, -2.42], [7.35, -11.81, -4.85], [1.55, -10.18, -2.44], [1.94, -11.69, -3.18], [6.97, -10.31, -0.75], [6.99, -11.68, -3.17], [1.91, -10.33, -0.76], [4.45, -9.47, -0.28], [4.46, -12.56, -2.69], [1.55, -11.85, 0.0], [7.29, -10.16, 2.43], [7.32, -11.82, 0.0], [1.57, -10.16, 2.43], [1.92, -11.68, 1.67], [6.94, -10.31, 4.1], [6.94, -11.67, 1.68], [1.96, -10.32, 4.1], [4.45, -9.38, 4.63], [4.43, -12.53, 2.19], [1.58, -11.83, 4.86], [7.36, -10.15, 7.3], [7.31, -11.82, 4.85], [1.57, -10.17, 7.28], [1.95, -11.68, 6.53], [6.98, -10.3, 8.97], [6.98, -11.66, 6.53], [1.93, -10.31, 8.96], [4.44, -9.42, 9.44], [4.47, -12.56, 7.07], [6.01, -9.08, 0.0], [11.74, -7.39, 2.42], [11.73, -9.05, 0.0], [5.99, -7.41, 2.46], [6.34, -8.92, 1.68], [11.4, -7.54, 4.1], [11.37, -8.91, 1.68], [6.41, -7.58, 4.12], [8.89, -6.67, 4.59], [8.86, -9.81, 2.17], [6.02, -9.07, 4.87], [11.77, -7.39, 7.27], [11.76, -9.06, 4.83], [6.03, -7.41, 7.28], [6.41, -8.93, 6.54], [11.49, -7.55, 8.96], [11.43, -8.91, 6.51], [6.38, -7.56, 8.96], [8.9, -6.69, 9.45], [8.94, -9.8, 7.09], [6.01, -14.57, 0.0], [11.75, -12.9, 2.42], [11.75, -14.57, 0.0], [6.0, -12.9, 2.43], [6.36, -14.42, 1.68], [11.39, -13.05, 4.09], [11.37, -14.42, 1.67], [6.35, -13.05, 4.11], [8.88, -12.17, 4.58], [8.86, -15.33, 2.16]]}}, "run_times": ["r²SCAN relaxation of the crystal's own cell in VASP (10 atoms): 422 s on 16 vCPUs (Intel Xeon).", "r²SCAN relaxation in VASP (200 atoms): 617 s on 32 vCPUs (Intel Xeon).", "a leg of a r²SCAN trajectory in VASP, 19 runs (200 atoms): 270 to 3,730 s each on 32 vCPUs (AMD EPYC, Intel Xeon).", "r²SCAN relaxation after a trajectory, in VASP, 2 runs (200 atoms): 812 to 4,595 s each on 32 vCPUs (AMD EPYC).", "single points in VASP (r²SCAN, PBEsol, RPBE), 3 runs (200 atoms): 300 to 349 s each on 32 vCPUs (AMD EPYC, Intel Xeon).", "single point in VASP (r²SCAN), 4 runs (200 atoms): 259 to 709 s each on 32 vCPUs (AMD EPYC, Intel Xeon).", "single points in VASP (r²SCAN, HSE06), 3 runs (200 atoms): 1,486 to 1,934 s each on 32 vCPUs (AMD EPYC, Intel Xeon).", "r²SCAN single point in VASP, with Bader's charges by critic2 (200 atoms): 233 s on 32 vCPUs (AMD EPYC)."]}